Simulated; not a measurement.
{"material": "amorphous In₅₅Zn₂₄Sn₂₁ oxide", "nominal_atomic_percent": {"In": 22.13, "O": 59.76, "Sn": 8.45, "Zn": 9.66}, "how_its_cells_were_made": "The learned potential PET-MAD-S 1.6 cooled 6 melts of about 99 atoms (starting temperature 3300 to 4200 K) at 73 to 93 K/ps, with its pressure corrected to DFT's, to 45% of their starting temperature, and then to 300 K in a few ps. VASP, in r²SCAN+rVV10 without spin, then relaxed each glass's atoms and volume at 0 K. Springs kept the hot anions from pairing. So fast a quench leaves more disorder than a real glass has, and the composition may really crystallise or unmix.", "cell": "Number 2 of 6. One cell's values scatter about the glass's.", "atoms_in_the_cell": {"In": 22, "O": 60, "Sn": 9, "Zn": 9}, "structure": {"method": "A learned potential's quench, last relaxed in r²SCAN+rVV10 by our DFT code.", "cubic_cell_side_angstrom": 10.843, "positions_angstrom": {"In": [[5.0, 9.17, 2.6], [8.51, 0.78, 6.38], [3.4, 5.26, 7.99], [8.02, 6.78, 4.07], [6.89, 6.42, 6.88], [3.34, 7.01, 4.83], [5.57, 3.58, 10.51], [9.03, 8.62, 7.55], [5.85, 9.4, 6.11], [2.46, 8.81, 7.96], [8.47, 2.48, 9.41], [7.94, 9.34, 0.44], [2.08, 2.83, 1.03], [0.45, 7.57, 2.72], [0.59, 6.5, 6.66], [5.97, 3.38, 7.29], [3.09, 1.87, 8.98], [10.46, 0.1, 1.15], [10.39, 2.04, 3.93], [6.44, 6.55, 1.41], [8.41, 5.77, 9.76], [1.79, 4.55, 3.79]], "O": [[4.92, 4.96, 1.03], [3.66, 4.93, 4.83], [7.44, 8.03, 5.59], [9.15, 8.86, 9.64], [9.49, 10.62, 4.54], [3.23, 3.17, 2.78], [7.16, 8.48, 2.39], [7.8, 5.07, 0.89], [9.5, 0.79, 10.17], [5.7, 2.85, 5.35], [10.05, 8.81, 1.35], [5.24, 5.29, 6.97], [6.74, 0.04, 4.86], [1.09, 0.85, 5.09], [3.94, 1.97, 0.07], [8.46, 0.16, 1.77], [10.13, 2.16, 7.79], [10.21, 6.26, 10.81], [7.17, 1.76, 7.88], [6.11, 10.06, 10.28], [7.9, 5.22, 5.43], [4.69, 7.8, 0.95], [1.2, 4.81, 7.78], [2.24, 9.49, 6.02], [8.67, 2.29, 5.06], [7.11, 4.24, 9.03], [5.88, 0.28, 2.38], [4.41, 3.47, 8.74], [0.84, 10.07, 10.4], [3.99, 6.52, 9.61], [6.11, 5.97, 3.37], [1.23, 2.18, 9.94], [2.34, 4.6, 10.55], [0.4, 3.65, 4.96], [3.18, 6.08, 2.61], [4.65, 8.54, 4.53], [0.88, 1.34, 2.21], [2.73, 6.95, 6.88], [10.29, 10.37, 7.23], [7.52, 10.05, 7.4], [1.68, 7.64, 0.79], [10.28, 8.02, 5.86], [5.62, 8.03, 7.76], [9.16, 3.02, 2.43], [3.59, 9.29, 9.58], [0.78, 4.36, 1.93], [1.27, 6.56, 4.49], [9.62, 6.28, 2.85], [6.2, 3.02, 2.89], [3.73, 0.65, 4.37], [3.45, 10.32, 1.74], [2.03, 0.2, 8.15], [8.75, 6.56, 7.88], [4.64, 0.09, 7.16], [0.7, 7.81, 8.52], [2.63, 2.47, 6.96], [1.09, 9.37, 3.47], [6.99, 7.38, 10.39], [6.83, 2.0, 10.83], [9.73, 3.88, 10.32]], "Sn": [[4.71, 4.51, 3.14], [5.52, 1.41, 4.02], [9.71, 4.71, 1.46], [2.87, 0.64, 6.19], [0.0, 8.1, 10.4], [0.31, 9.79, 5.31], [5.23, 8.18, 9.71], [0.17, 0.64, 8.86], [3.18, 6.2, 0.61]], "Zn": [[7.68, 2.01, 1.72], [2.24, 0.16, 3.13], [5.14, 0.59, 0.62], [0.72, 3.08, 6.76], [7.94, 10.13, 3.46], [7.48, 3.64, 4.52], [6.23, 0.17, 8.54], [0.64, 4.25, 9.61], [2.56, 9.48, 0.35]]}}, "density": {"method": "The volume that VASP's r²SCAN+rVV10 gave after the learned potential's quench.", "known_error": "It was 4% from the measured density (root mean square) in 45 oxide glasses and dense films.", "g_per_cm3": 6.7}, "thermal_conductivity": {"method": "Calculated by the harmonic theory of Allen and Feldman, in r²SCAN+rVV10 without spin, by our plane-wave PAW DFT code. That relaxed the cell's atoms again at its volume, to 0.003 eV/Å, and found its force constants by perturbation theory, at 500 eV and Γ. They were interpolated to 4×4×4 wavevectors, with the long-ranged forces of the Born charges. A mode's diffusivity sums its couplings to the others by the heat flux, and we gave that sum's delta function a Gaussian's standard deviation of 1 meV, which is four spacings of the lower half of the modes. The modes have Bose–Einstein statistics, and the structure is frozen at every temperature. Anharmonicity, the long free paths of sound waves, any electrons' heat and a film's interfaces are left out.", "known_error": "It usually reads low, and it failed its check on films. For about 55 bulk oxide glasses at room temperature, it gave a median 0.8 of the measured value, and 0.65 to 1.1 for eight in ten. About a quarter of those were measured as diffusivities, which we multiplied by our own heat capacities. For 19 oxide and nitride films the median was 0.8 too, but that range was 0.5 to 1.6, and it predicted the changes between one laboratory's films no better than assuming none. In–Zn and In–Ga–Zn oxides read 0.45 to 0.75, and no oxide of Hf or Zr could be checked. Other temperatures are nearly unchecked, and the cold values can be much lower still, as Si₃N₄'s was at 100 K.", "at_300_k_w_per_m_k": 0.769, "along_x_y_and_z_at_300_k_w_per_m_k": [0.765, 0.765, 0.776], "by_temperature_w_per_m_k": {"100 K": 0.437, "150 K": 0.571, "200 K": 0.663, "250 K": 0.726, "300 K": 0.769, "400 K": 0.82, "500 K": 0.848, "600 K": 0.865}}, "dielectric_response": {"method": "Perturbation theory in r²SCAN+rVV10 by our DFT code, on a shifted 2×2×2 mesh, with the ions' part from the harmonic modes at Γ. One soft mode can dominate that part in a cell.", "known_error": "These weren't themselves checked against measurements. In 356 oxide cells both constants were a median 2% above those of a method in VASP, whose static constant erred by about 25% against measured oxides. That one was 1.6 to 1.8 times too high for five of nine films with much La or Zr, and only 0.4 to 0.6 of the four highest measured constants, those of Nb₂O₅, SrTa₂O₆, LaLuO₃ and a bismuth borate.", "electronic_dielectric_constant": 4.5, "static_dielectric_constant": 16.8, "mean_born_charges_e": {"In": 3.28, "O": -2.13, "Sn": 4.0, "Zn": 2.22}}, "run_times": ["r²SCAN+rVV10 relaxation, perturbation theory with a field and Allen–Feldman sums in our DFT code (100 atoms): 664 s on 16 vCPUs (AMD EPYC)."]}